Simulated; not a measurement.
{"formula": "UNH", "space_group": "R-3m", "property": "magnetic ground state among collinear orders", "method": {"name": "r²SCAN", "program": "dft", "known_error": "On compounds of Ce, Yb and the actinides in our tests, it told rightly whether a magnet has a net moment or is an antiferromagnet in 29 of 41, and gave moments to 30 of 43 that have no magnetic order. Its competing phases and elements may have used any of our builds. Put on one zero, their energies agreed within 0.13 meV per atom in nine of ten, but about one magnetic run in fifty ended in another state."}, "notes": ["The moments are spins alone, and a site's is that within a sphere whose radius is about 0.4 of its atom's shortest bond.", "The values with spin–orbit coupling rest on a further run, with no atom moved and the spins started along c. All the others leave it out. A small change in an actinide's spin doesn't show that the coupling matters little.", "The polarisation is averaged over about 0.1 eV.", "A partly filled 5f shell has several states in r²SCAN, and a calculation can end in one that is up to 0.1 eV per atom above the lowest, with another gap and another ranking of the magnetic orders. In our tests, r²SCAN's volumes for metals with moments on uranium ran from 4% too small to 7% too large. In our tests against measurement, r²SCAN bound U₂N₃ too strongly, by 0.12 to 0.15 eV per atom, though it had UN's formation energy right.", "The moments on uranium are the spins alone, without the orbital moment, which opposes the spin and is usually as large or larger. The real moments on uranium, and their order, may be quite different, and in many such metals they vanish.", "The fillings of the 5f orbitals in these states weren't compared, so some of the difference between them may not be a coupling of the spins.", "r²SCAN can give a metal moments that are too large, or that the real one lacks, and can choose the wrong order."], "caution": "Some of these results are doubtful; see the notes after them.", "values": {"magnetic_order": "ferromagnetic", "kind_of_order_is_decided_in_this_method": true, "net_moment_μB_per_formula_unit": 2.0, "magnetisation_T": 0.59, "site_moments_μB": {"U": 1.56, "N": -0.12}, "spin_polarisation_at_fermi_level_percent": 100, "whole_band_gap_of_the_insulating_spin_eV": 2.38, "with_spin_orbit": {"sizes_of_spin_moments_μB": {"U": 1.42}, "net_spin_moment_μB_per_formula_unit": 1.87}, "without_it_on_the_same_k_points": {"sizes_of_spin_moments_μB": {"U": 1.56}, "net_spin_moment_μB_per_formula_unit": 2.0}, "list_of_orders": [{"order": "parallel spins", "energy_meV_per_magnetic_atom": 0}, {"order": "spins opposed in none of the U–U pairs at 3.59 Å and all at 4.03 Å", "energy_meV_per_magnetic_atom": 35}, {"order": "spins opposed in all of the U–U pairs at 3.59 Å and none at 4.03 Å", "energy_meV_per_magnetic_atom": 58}, {"order": "spins opposed in all of the U–U pairs at 3.59 Å and all at 4.03 Å", "energy_meV_per_magnetic_atom": 58}]}, "structure": {"cell": {"a": 3.827, "c": 18.571}, "sites": [["U", "6c", 0, 0, 0.2427], ["N", "6c", 0, 0, 0.1172], ["H", "6c", 0, 0, 0.3699]], "relaxed_in": "r²SCAN", "starting_structure": "a calculated one, made by putting other elements into a structure from the Materials Project or the Crystallography Open Database and relaxing it with the learned potential PET-OMat"}, "ground_state": {"method": "r²SCAN", "program": "dft", "energy_above_hull_meV_per_atom": 0}, "notes_on_the_results": {"notes": ["By their coarse meshes of k-points, the list's energies can be several meV off.", "This is the lowest state found from nine collinear starts. The list's distances and energies, per U, are from rougher runs with fewer k-points, on the structure relaxed from parallel spins. With the two compared states relaxed and with the full k-points, the best other state of short period (spins opposed in all of the pairs at 3.59 Å and all at 4.03 Å) lies 54 meV per U higher. An order that turns over less often, as with two layers up and two down, or unevenly, as with one spin in four, lies closer to parallel spins, at +31 meV per U with the full k-points, but isn't counted as the best other state. The list leaves out further states, from +124 up.", "It is a half-metal, with its gap in the minority spin. DFT can miss strong correlation in the 5f bands of uranium, so the real states at the Fermi level may be quite different."]}}